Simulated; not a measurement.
{"material": "Fd-3m Bi₂Ir₂O₇(110) on Pm-3m Ti₃AlN(110)", "family": "joints between two conductors", "design": {"substrate": "Ti3AlN", "film": "Bi2Ir2O7", "fit": 1}, "method": "One abrupt interface between two stoichiometric slabs in vacuum, at 0 K, with the film strained to the substrate. Indices are on the axes of each space group's standard setting. Each crystal was relaxed beforehand in r²SCAN+rVV10 in VASP. The learned potential PET-MAD ranked its faces and endings, and with D3 chose the arrangement, and but for magnetic metals and some other magnets set the film's thinning and inner displacements and each slab's far face, which DFT holds as they are. r²SCAN+rVV10 in our DFT code (PAW, 480 eV, dipole correction) relaxed up to 6 Å on each side of the interface, and the same atoms of each slab alone, for up to three pairs of endings. The values are those of the pair with the highest work of separation less the cost of its two cuts, which is the potential's. That pair's bare film is then compared, by its shape, with a table, made once beforehand, of the substrates that this library's calculations relaxed for the same cut of its face. Here the most like of them lies clearly above the lowest in a cell that tiles this one, of those with no more paired anions. So the film is also started from that lowest slab, strained to fit, and relaxed and run in the same way as the search's. It ends 0.15 J/m² lower, so the work of separation, the film's bare levels and the contact potential are that film's.", "check_against_measurements": {"summary": "The works were compared with published values for 30 pairs. The 6 pairs of solid elements, whose values rest on estimated surface energies, were 0.27 J/m² off (root mean square), but the 24 of a metal on a carbide, nitride or boride, mostly measured as liquid drops and then raised by 28% (the median by which the solid metals' calculated surface energies exceed their liquids' measured surface tensions), were 1.3 J/m² too high on average, and their differences hardly beat predicting none (1.15 against 1.26 J/m²). The work functions of 41 faces, nearly all of elements, were 0.31 eV off, and 0.11 eV too low on average. Works between other compounds, and the distance, are unchecked. About a fifth of the library was added after this comparison: most of its magnets, ordered alloys and semimetals, every crystal of over 24 atoms, and those with Pr, Nd or a noble gas.", "properties": {"work of separation": {"bar": "missed, with an error in a change of 1.18 J/m², against a bar of 0.45 and 1.44 for predicting no change", "least_change_taken_as_resolved": "1.45 J/m²"}, "contact potential": {"bar": "missed, with an error in a change of 0.41 eV, against a bar of 0.30 and 0.82 for predicting no change", "least_change_taken_as_resolved": "0.45 eV"}}}, "warnings": ["Nothing tests how far the two crystals would react in time, or whether this interface could be grown. Other faces, endings or oxygen contents can give very different values."], "caution": "Some of these results are doubtful; see the notes after them.", "substrate": {"formula": "Ti3AlN", "space_group": "Pm-3m", "lattice_lengths_A": [4.11, 4.11, 4.11], "face": "(110)", "cells_in_the_ending": 1, "outer_planes_before_relaxing": "Ti₂, TiAlN at 1.5 Å, Ti₂ at 2.9 Å", "on_the_relaxed_bare_face": "each element's outermost atom lies at a depth of 0.0 Å for Ti, 1.3 Å for Al and 1.3 Å for N", "bare_work_function_eV": 3.46}, "film": {"formula": "Bi2Ir2O7", "space_group": "Fd-3m", "lattice_lengths_A": [10.308, 10.308, 10.308], "face": "(110)", "cells_in_the_ending": 1, "outer_planes_before_relaxing": "Bi₂Ir₂O₆, O₄ at 1.5 Å, Bi₂Ir₂ at 1.8 Å, O₄ at 2.1 Å", "on_the_relaxed_bare_face": "each element's outermost atom lies at a depth of 0.0 Å for Bi, 0.6 Å for O and 1.4 Å for Ir", "note": "The lattice lengths are the unstrained crystal's, and the bare levels the strained film's.", "bare_work_function_eV": 4.25}, "fit": "1 cell of Bi₂Ir₂O₇(110) on 3 of Ti₃AlN(110), with [1-10] along [1-11], in 71.7 Å² and 148 atoms; the film is strained by −2.3% and −2.3% in the plane and +2.1% along its normal", "values": {"work_of_separation_J_per_m2": 5.91, "shortest_distance_across_A": 1.85, "contact_potential_eV": 0.79}, "standard_errors": {}, "definitions": {"work_of_separation_J_per_m2": "The energy to part the interface into two relaxed slabs, with the film still strained.", "shortest_distance_across_A": "The shortest distance between an atom of the substrate and one of the film.", "contact_potential_eV": "The film's work function less the substrate's, on the bare faces that join."}, "search": ["the learned potential PET-MAD, with D3's dispersion, relaxed 80 placings of 9 pairs of endings, and has a work of separation of 5.79 J/m² for this one, against its own bare slabs", "Ti₃AlN ends, before relaxing and in one cell of its face, in Ti₂, TiAlN at 1.5 Å, Ti₂ at 2.9 Å", "Bi₂Ir₂O₇ ends, before relaxing and in one cell of its face, in Bi₂Ir₂O₆, O₄ at 1.5 Å, Bi₂Ir₂ at 1.8 Å, O₄ at 2.1 Å"], "other_endings": ["with Bi₂Ir₂O₇ ending in O₂, BiIr at 0.3 Å, O₂ at 0.6 Å, Bi₂Ir₂O₆ at 2.1 Å (the cut goes through a plane of O₄, and leaves it partly filled, with O₂), the search's own cells rank 0.66 J/m² behind in the same DFT, and that pair was taken no further", "with Ti₃AlN ending in Ti, TiAlN at 1.5 Å, Ti₂ at 2.9 Å (the cut goes through a plane of Ti₂, and leaves it partly filled, with Ti), the search's own cells rank 1.36 J/m² behind in the same DFT, and that pair was taken no further"], "bonding": "shortest distance across 1.85 Å (O–Ti, the film's atom first); contacts within 1.17 times their covalent radii and 0.7 Å of both atoms' shortest: O–Ti 20.9 per nm² at 1.85–2.20 Å, O–Al 1.4 per nm² at 1.98 Å, Ir–Ti 7.0 per nm² at 2.35–3.13 Å, Bi–Al 1.4 per nm² at 2.92 Å", "structure": {"cell_A": [[4.11, 5.812, 0.0], [-8.219, 5.812, 0.0], [0.0, 0.0, 38.4]], "symbols": "Ti Al N Ti Ti Ti Al N Ti Ti Ti Al N Ti Ti Ti Al N Ti Ti Ti Al N Ti Ti Ti Al N Ti Ti Ti Al N Ti Ti Ti Al N Ti Ti Ti Al N Ti Ti Ti Al N Ti Ti Ti Al N Ti Ti Ti Al N Ti Ti O O O O Bi Bi Ir Ir O O O O Bi Bi Ir Ir O O O O O O O O O O Bi Bi Ir Ir O O O O Bi Bi Ir Ir O O O O O O O O O O Bi Bi Ir Ir O O O O Bi Bi Ir Ir O O O O O O O O O O Bi Bi Ir Ir O O O O Bi Bi Ir Ir O O O O O O", "substrate_atoms": 60, "positions_from_the_learned_potential_A": [[-4.11, 8.72, 6.59], [-4.11, 5.82, 6.84], [-2.05, 8.72, 6.77], [-2.06, 7.22, 8.05], [-6.17, 4.41, 8.06], [-4.12, 5.81, 9.65], [-4.11, 8.72, 9.57], [-2.06, 5.82, 9.58], [-6.16, 4.36, 11.03], [-2.05, 7.26, 11.04], [-4.13, 8.69, 12.41], [-4.15, 5.77, 12.47], [-2.08, 8.71, 12.49], [-2.15, 7.11, 13.79], [-2.15, 10.1, 13.98], [-4.03, 5.59, 15.33], [-4.13, 8.86, 15.3], [-2.01, 5.71, 15.4], [-5.99, 4.46, 16.9], [-2.35, 7.34, 16.55], [-0.01, 2.91, 6.59], [-0.0, 0.0, 6.84], [-6.16, 8.72, 6.77], [-6.17, 7.22, 8.05], [2.05, 4.41, 8.06], [4.1, 5.81, 9.65], [-0.0, 2.91, 9.57], [-6.17, 5.82, 9.58], [2.05, 4.36, 11.03], [-6.16, 7.26, 11.04], [-0.0, 2.96, 12.49], [-8.18, 5.84, 12.51], [2.04, 2.93, 12.51], [-6.15, 7.35, 14.01], [2.2, 4.45, 13.95], [-8.1, 5.96, 15.78], [0.03, 2.92, 15.34], [-6.03, 5.83, 15.3], [1.84, 4.36, 16.89], [-5.48, 7.22, 17.09], [-0.01, 8.72, 6.59], [-0.0, 5.82, 6.84], [-2.05, 2.91, 6.77], [2.05, 7.22, 8.05], [-2.06, 4.41, 8.06], [-0.01, 5.81, 9.65], [-0.0, 8.72, 9.57], [2.05, 5.82, 9.58], [-2.06, 4.36, 11.03], [2.06, 7.26, 11.04], [-0.02, 8.66, 12.49], [0.02, 5.81, 12.46], [-2.06, 2.87, 12.49], [-1.98, 1.48, 14.04], [-2.05, 4.23, 14.0], [0.03, 5.78, 15.17], [-0.15, 8.64, 15.3], [2.15, 5.89, 15.51], [-1.65, 4.63, 17.15], [1.35, 7.31, 17.08], [-2.81, 9.04, 31.8], [-0.26, 7.94, 31.8], [-2.66, 4.56, 31.81], [-4.55, 6.6, 31.8], [-0.26, 5.42, 31.65], [-6.91, 5.76, 31.65], [-4.64, 8.5, 31.37], [-2.55, 2.67, 31.37], [-6.5, 8.05, 31.12], [-0.7, 3.14, 31.1], [1.74, 6.58, 31.1], [-4.83, 10.41, 31.12], [-3.6, 5.58, 30.1], [-1.54, 8.49, 30.1], [0.52, 2.68, 29.65], [2.58, 5.58, 29.65], [-1.37, 6.19, 30.03], [-5.82, 4.97, 30.02], [0.2, 0.72, 29.74], [0.83, 4.63, 29.74], [-3.25, 3.16, 29.66], [-3.94, 8.01, 29.66], [-0.68, 3.16, 28.15], [-6.5, 8.02, 28.15], [-4.8, 10.42, 28.15], [1.73, 6.56, 28.15], [-6.59, 5.52, 27.88], [-0.6, 5.65, 27.88], [-2.57, 2.69, 27.83], [-4.61, 8.49, 27.82], [-0.34, 8.0, 27.48], [-2.74, 8.99, 27.48], [-4.46, 6.55, 27.47], [-2.73, 4.62, 27.48], [2.57, 5.59, 26.0], [0.52, 2.68, 26.01], [-1.54, 8.49, 26.0], [-3.59, 5.58, 26.0], [-7.66, 6.28, 26.0], [0.47, 4.9, 26.0], [-1.87, 6.55, 26.0], [-5.3, 4.62, 26.0], [-5.27, 8.95, 26.0], [-1.91, 2.22, 26.0], [-2.73, 8.96, 24.46], [-0.36, 8.03, 24.46], [-2.76, 4.62, 24.46], [-4.43, 6.55, 24.46], [-0.5, 5.58, 24.13], [-6.68, 5.6, 24.14], [-4.62, 8.49, 24.14], [-2.57, 2.68, 24.14], [-6.52, 8.04, 23.82], [-0.67, 3.15, 23.81], [1.74, 6.55, 23.81], [-4.81, 10.43, 23.82], [-3.56, 5.53, 22.13], [-1.58, 8.43, 22.18], [0.51, 2.69, 22.3], [2.59, 5.58, 22.32], [-1.38, 6.14, 22.03], [-5.73, 4.86, 22.11], [0.23, 0.72, 22.29], [0.84, 4.65, 22.23], [-3.22, 3.14, 22.27], [-3.99, 8.02, 22.25], [-0.71, 3.22, 20.78], [-6.57, 8.06, 20.72], [-4.81, 10.36, 20.86], [1.82, 6.59, 20.74], [-6.7, 5.6, 20.39], [-0.27, 5.55, 20.34], [-2.61, 2.77, 20.4], [-4.65, 8.44, 20.41], [-0.36, 7.9, 20.22], [-2.73, 8.86, 20.1], [-4.55, 6.52, 20.1], [-2.8, 4.7, 20.07], [3.0, 5.76, 18.88], [0.32, 2.62, 18.81], [-1.44, 8.37, 18.46], [-3.77, 5.61, 18.26], [-7.01, 6.09, 17.47], [0.21, 5.59, 17.15], [-1.93, 6.39, 18.21], [-5.35, 4.49, 18.7], [-5.38, 8.61, 18.33], [-2.12, 2.9, 18.25]], "relaxed_positions_A": [[-4.11, 8.72, 6.59], [-4.11, 5.82, 6.84], [-2.05, 8.72, 6.77], [-2.06, 7.22, 8.05], [-6.17, 4.41, 8.06], [-4.12, 5.81, 9.65], [-4.11, 8.72, 9.57], [-2.06, 5.82, 9.58], [-6.16, 4.36, 11.03], [-2.05, 7.26, 11.04], [-4.12, 8.67, 12.42], [-4.1, 5.78, 12.48], [-2.03, 8.74, 12.51], [-2.16, 7.2, 13.86], [-2.25, 10.11, 14.01], [-4.06, 5.55, 15.23], [-4.21, 8.8, 15.31], [-2.0, 5.86, 15.4], [-6.03, 4.28, 16.93], [-2.54, 7.29, 16.7], [-0.01, 2.91, 6.59], [-0.0, 0.0, 6.84], [-6.16, 8.72, 6.77], [-6.17, 7.22, 8.05], [2.05, 4.41, 8.06], [4.1, 5.81, 9.65], [-0.0, 2.91, 9.57], [-6.17, 5.82, 9.58], [2.05, 4.36, 11.03], [-6.16, 7.26, 11.04], [0.01, 2.92, 12.38], [-8.21, 5.81, 12.5], [2.07, 2.89, 12.49], [-6.29, 7.26, 13.98], [2.06, 4.38, 13.91], [-8.19, 5.9, 15.87], [0.02, 2.95, 15.23], [-6.05, 5.81, 15.36], [1.8, 4.38, 16.88], [-5.6, 7.05, 17.11], [-0.01, 8.72, 6.59], [-0.0, 5.82, 6.84], [-2.05, 2.91, 6.77], [2.05, 7.22, 8.05], [-2.06, 4.41, 8.06], [-0.01, 5.81, 9.65], [-0.0, 8.72, 9.57], [2.05, 5.82, 9.58], [-2.06, 4.36, 11.03], [2.06, 7.26, 11.04], [0.02, 8.73, 12.65], [0.03, 5.83, 12.5], [-2.05, 2.89, 12.51], [-1.9, 1.45, 14.01], [-1.91, 4.34, 13.95], [0.08, 5.98, 15.3], [0.29, 8.7, 15.7], [2.17, 5.83, 15.43], [-1.82, 4.65, 17.03], [0.57, 7.2, 18.25], [-2.53, 8.2, 32.2], [0.03, 7.11, 32.2], [-2.38, 3.73, 32.21], [-4.26, 5.77, 32.2], [0.03, 4.59, 32.05], [-6.62, 4.93, 32.05], [-4.35, 7.67, 31.77], [-2.27, 1.84, 31.77], [-6.21, 7.21, 31.52], [-0.41, 2.3, 31.5], [2.03, 5.74, 31.5], [-4.55, 9.57, 31.52], [-3.31, 4.75, 30.5], [-1.26, 7.65, 30.5], [0.8, 1.85, 30.05], [2.86, 4.75, 30.05], [-1.08, 5.35, 30.43], [-5.53, 4.14, 30.42], [0.49, -0.11, 30.14], [1.12, 3.8, 30.14], [-2.96, 2.33, 30.06], [-3.66, 7.18, 30.06], [-0.4, 2.32, 28.55], [-6.22, 7.18, 28.55], [-4.51, 9.59, 28.55], [2.01, 5.72, 28.55], [-6.3, 4.69, 28.28], [-0.31, 4.82, 28.28], [-2.29, 1.85, 28.22], [-4.32, 7.65, 28.22], [-0.05, 7.16, 27.88], [-2.45, 8.15, 27.88], [-4.17, 5.72, 27.87], [-2.44, 3.79, 27.88], [2.86, 4.75, 26.4], [0.8, 1.85, 26.41], [-1.26, 7.66, 26.4], [-3.3, 4.75, 26.4], [-7.37, 5.44, 26.4], [0.76, 4.06, 26.4], [-1.58, 5.71, 26.4], [-5.02, 3.78, 26.4], [-4.98, 8.12, 26.4], [-1.63, 1.38, 26.4], [-2.44, 8.12, 24.86], [-0.07, 7.2, 24.86], [-2.47, 3.78, 24.86], [-4.14, 5.72, 24.86], [-0.22, 4.75, 24.53], [-6.39, 4.76, 24.54], [-4.33, 7.66, 24.54], [-2.28, 1.84, 24.54], [-6.23, 7.2, 24.22], [-0.39, 2.31, 24.21], [2.02, 5.72, 24.21], [-4.53, 9.6, 24.22], [-3.19, 4.62, 22.28], [-1.24, 7.67, 22.68], [0.8, 1.84, 22.74], [2.84, 4.74, 22.72], [-1.03, 5.41, 22.34], [-5.45, 4.13, 22.51], [0.45, -0.1, 22.75], [1.12, 3.78, 22.67], [-2.97, 2.3, 22.64], [-3.63, 7.19, 22.72], [-0.43, 2.35, 21.31], [-6.19, 7.23, 21.26], [-4.56, 9.58, 21.26], [1.9, 5.65, 21.23], [-6.57, 4.99, 20.87], [-0.07, 4.41, 20.7], [-2.22, 1.77, 20.66], [-4.32, 7.69, 20.96], [0.05, 7.03, 20.01], [-2.44, 8.27, 20.58], [-4.18, 5.76, 20.43], [-2.36, 3.77, 20.37], [3.1, 5.51, 19.23], [-0.44, 2.38, 18.06], [-1.63, 8.17, 18.68], [-4.04, 5.52, 18.36], [-7.09, 5.84, 17.51], [0.18, 5.52, 17.28], [-2.17, 6.2, 18.3], [-5.55, 4.32, 18.79], [-6.17, 8.61, 17.95], [-2.71, 2.87, 17.33]], "largest_force_eV_per_A": 0.037}, "notes_on_the_results": {"warnings": ["The joined cell has rearranged, moving an atom of Ti in Ti₃AlN by 2.1 Å and an atom of O in Bi₂Ir₂O₇ by 2.5 Å, and another search could end elsewhere.", "The crystals have begun to react or mix, and the values include that. These atoms have lost at least half of their shortest bonds to their own crystal, and are bonded to the other: 1 Ti of Ti₃AlN (from N to O), 1 Bi of Bi₂Ir₂O₇ (from O to Ti), 2 O of Bi₂Ir₂O₇ (from Bi to Ti) and 2 O of Bi₂Ir₂O₇ (from Ir to Ti).", "The joined cell is the search's own, and wasn't started again from the lower bare film, so it may not be the lowest. A lower one would have a higher work, and could have another line-up and dipole.", "The comparison with measurements had each search's own bare slabs and joined cell, so it doesn't test a work that is found this way."]}, "run_times": ["structure search with the learned potential PET-MAD and D3 (148 atoms): 1,127 s on 16 vCPUs (Intel Xeon).", "r²SCAN+rVV10 relaxation of a slab in our DFT code, 9 runs (60 to 148 atoms): 40 to 794 s each on 16 vCPUs (AMD EPYC, Intel Xeon).", "r²SCAN+rVV10 single point of a slab in our DFT code, 3 runs (148 atoms): 186 to 342 s each on 60 vCPUs (AMD EPYC).", "r²SCAN+rVV10 single point of a slab in our DFT code, 4 runs (60 to 88 atoms): 52 to 181 s each on 16 vCPUs (AMD EPYC, Intel Xeon).", "r²SCAN+rVV10 relaxation of the film that starts from the table's slab in our DFT code (88 atoms): 611 s on 16 vCPUs (Intel Xeon).", "r²SCAN+rVV10 single point of the film that starts from the table's slab in our DFT code (88 atoms): 241 s on 16 vCPUs (Intel Xeon)."]}